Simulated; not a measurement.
{"property": "how strain changes a point defect's energies", "host": "fcc Ir", "formula": "Ir", "defect": "Mn on a site of Ir", "symbol": "Mn_Ir", "method": "Plane-wave PAW DFT, in a supercell of 108 sites with 6×6×6 k-points, Methfessel–Paxton smearing of 0.2 eV and the defect's own symmetry, at 0 K and without vibrations, dispersion or spin–orbit coupling. It started on that site and was rattled and relaxed, and no other site was searched. PBEsol relaxed the atoms to 0.005 eV/Å without strain, and to 0.01 at each strain of the series. r²SCAN and RPBE each moved the atoms again, without strain. Each method has its own lattice and elastic constants, and its cutoff's middle is 390 eV in PBEsol, 570 eV in r²SCAN and 390 eV in RPBE. Each relaxed cell was searched for lower electronic states of that symmetry. A strained one starts from the unstrained structure and magnetic order, so another form may come lower under strain. Dipoles come from the stress less the perfect supercell's, averaged over the defect's own symmetry.", "known_error": "On about 4×4×4 k-points the main method (PBEsol, or RPBE in Fe, Co and Ni) missed 63 measured volumes of solutes and vacancies in elemental metals by just over 25% of their mean size on average, with every clear sign right, which narrowly fails a mark that was set beforehand. It was worst in iron and for both vacancies that were checked, whose contractions came out about twice the measured ones. No compound was checked. The series' departures from straight lines depend on the k-mesh, and are unsure.", "definitions": "Strain and stress are positive in tension. The conventional cell's a lies along x and its b in the plane of x and y, and tensors are listed as xx, yy, zz, yz, xz and xy. The elastic dipole is minus the formation energy's slope in the strain, with the atoms' chemical potentials fixed. The relaxation volume is that energy's slope in the pressure, where 1 Å³ is 6.24 meV/GPa. It's the crystal's change of volume at a fixed number of sites. An atom's listed neighbours are only its nearest, and may leave out bonds that are over about a tenth longer. Under biaxial strain the crystal is a film on the named plane with a free face, and under uniaxial stress a bar along the named direction with free sides, both by linear elasticity.", "notes": ["At a biaxial strain of -2% in PBEsol, the defect may have changed its form, as its spin moved.", "At a biaxial strain of +2% in PBEsol, the defect may have changed its form, as its spin moved."], "host_crystal": {"space_group": "Fm-3m", "a_b_c_Å": {"PBEsol": [3.83, 3.83, 3.83], "r²SCAN": [3.845, 3.845, 3.845], "RPBE": [3.886, 3.886, 3.886]}, "volume_per_atom_Å3": {"PBEsol": 14.05, "r²SCAN": 14.21, "RPBE": 14.67}, "bulk_modulus_GPa": {"PBEsol": 387, "r²SCAN": 378, "RPBE": 332}, "elastic_constants_in_PBEsol_GPa": {"C11": 649, "C12": 257, "C44": 286}}, "structure_in_PBEsol": {"point_group_within_0.04_Å": "m-3m", "in_words": "One Mn has 12 Ir at 2.68 Å, and lies on a site of Ir, which in the perfect crystal has 12 neighbours at a mean 2.71 Å. The largest moments, in μB, are 2.26 on Mn.", "nearest_atoms_Å": ["Mn 0.00 0.00 0.00", "Ir 1.90 1.90 0.00", "Ir 1.90 0.00 1.90", "Ir 1.90 0.00 -1.90", "Ir -1.90 1.90 0.00", "Ir -1.90 -1.90 0.00", "Ir 0.00 -1.90 -1.90", "Ir -1.90 0.00 1.90", "Ir 0.00 1.90 1.90", "Ir 0.00 -1.90 1.90", "Ir 1.90 -1.90 0.00", "Ir -1.90 0.00 -1.90", "Ir 0.00 1.90 -1.90"]}, "change_in_the_cell's_moment_μB": {"PBEsol": 1.8, "r²SCAN": 2.5, "RPBE": 2.2}, "guest's_moment_μB": {"PBEsol": 2.3, "r²SCAN": 3.4, "RPBE": 2.8}, "Bader_charges_and_volumes_in_PBEsol": "Mn +0.81 e and 9.2 Å³", "elastic_dipole_eV": {"PBEsol": [-5.6, -5.6, -5.6, 0.0, 0.0, 0.0], "r²SCAN": [-2.1, -2.1, -2.1, 0.0, 0.0, 0.0], "RPBE": [-3.4, -3.4, -3.4, 0.0, 0.0, 0.0]}, "relaxation_volume_Å3": {"PBEsol": -2.3, "r²SCAN": -0.9, "RPBE": -1.6}, "slopes_of_the_formation_energy": {"meV_per_%_of_biaxial_strain": {"(1 1 1)": {"PBEsol": 83, "r²SCAN": 31, "RPBE": 51}}, "meV_per_%_of_strain_under_uniaxial_stress": {"[1 0 0]": {"PBEsol": 24, "r²SCAN": 9, "RPBE": 15}}}, "agreement_of_the_methods": "Each of the defect's volumes and slopes has 3 methods. Of the 3 that aren't close to zero, they agree on every sign, and their range is a median 62% of the largest size.", "series_in_PBEsol": {"hydrostatic_pressure": {"volume_change_%": [-1.5, 0.0, 1.5], "pressure_GPa": [6.04, 0.0, -5.57], "defect": {"change_in_formation_energy_meV": [-90, 0, 78], "mean_distance_from_Mn_to_its_12_nearest_Ir_Å": [2.668, 2.683, 2.699]}}, "biaxial_strain_on_(1 1 1)": {"strain_%": [-2.0, -1.0, 0.0, 1.0, 2.0], "stress_GPa": [-19.63, -9.21, 0.0, 8.11, 15.22], "volume_change_per_unit_strain": 1.49, "defect": {"change_in_formation_energy_meV": [-212, -94, 0, 73, 125], "mean_distance_from_Mn_to_its_12_nearest_Ir_Å": [2.653, 2.668, 2.683, 2.699, 2.714]}}, "uniaxial_stress_along_[1 0 0]": {"strain_%": [-1.0, 0.0, 1.0], "stress_GPa": [-5.1, 0.0, 4.96], "volume_change_per_unit_strain": 0.43, "defect": {"change_in_formation_energy_meV": [-28, 0, 21], "mean_distance_from_Mn_to_its_12_nearest_Ir_Å": [2.678, 2.683, 2.688]}}}, "run_times": ["PBEsol relaxation, in the DFT code (108 atoms): 56 s on 32 vCPUs (AMD EPYC).", "PBEsol relaxation and search for lower states of the perfect supercell, in the DFT code (108 atoms): 84 s on 32 vCPUs (AMD EPYC).", "PBEsol relaxation and search for lower states, in the DFT code (108 atoms): 128 s on 32 vCPUs (AMD EPYC).", "PBEsol relaxations and searches for lower states under strain of the perfect supercell, in the DFT code, 3 runs (108 atoms): 140 to 717 s each on 32 vCPUs (AMD EPYC).", "PBEsol relaxations and searches for lower states under strain, in the DFT code, 3 runs (108 atoms): 246 to 901 s each on 32 vCPUs (AMD EPYC).", "r²SCAN relaxation and search for lower states of the perfect supercell, in the DFT code (108 atoms): 157 s on 32 vCPUs (AMD EPYC).", "r²SCAN relaxation and search for lower states, in the DFT code (108 atoms): 222 s on 32 vCPUs (AMD EPYC).", "RPBE relaxation and search for lower states of the perfect supercell, in the DFT code (108 atoms): 80 s on 32 vCPUs (AMD EPYC).", "RPBE relaxation and search for lower states, in the DFT code (108 atoms): 157 s on 32 vCPUs (AMD EPYC)."]}